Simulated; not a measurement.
{"material": "amorphous SiO₂/largely crystalline HfO₂ with an oxide layer of 50% Nb and 50% W", "family": "dipole layers between amorphous silica and largely crystalline hafnia", "design": {"dopant": "W", "codopant": "Nb", "share": 50}, "added_cations_1e14_per_cm2": {"Nb": 3.63, "W": 3.63}, "method": "Learned potentials made this structure. NEP89 quenched the two films, and PET-MAD relaxed them, and then, with every mass set to 25 u, melted the middle of the stack at 5000 K, held it at 3200 K for 4.5 ps, cooled it to 1400 K in 9 ps and then to 100 K, and relaxed it. r²SCAN at 500 eV (PAW, Γ point, dipole correction) then relaxed it for up to 12 steps, towards 0.12 eV/Å. Atoms tagged 0 stayed where the potentials put them, and those tagged 2 moved as one body. The undoped stacks' and crystalline oxides' values were calculated beforehand in the DFT code, with the same PAW files. A threshold shift is the vacuum step of a blank, which is the same stack with a layer of HfO₂, less this stack's.", "check_against_measurements": "This method missed its check: for six elements, differences between mean shifts were 0.32 V off, where 0.25 was allowed and predicting no change gives 0.44. That supports a large change's direction, and not its size. The other quantities are unchecked. No measured shift was compared for Nb. No measured shift was compared for W.", "limits": "There is no silicon channel, gate metal or fixed charge, and the layer was put at the interface by hand. The potentials have no explicit long-range electrostatics. PET-MAD's energies favour large dipoles more than r²SCAN's do, so it probably exaggerates differences between layers. The slab's free faces can set its gap. The melt's height is fixed by an assumed volume for each oxide, which the added thickness mostly repeats.", "note": "This is one small glass. Its step scatters from glass to glass by 0.6 to 1.2 V, depending on the layer, so only the mean of many is a prediction. A state's shares are as the DFT code divides it among the atoms, and another division would give other shares.", "zero_of_the_shifts": "The blank only adds HfO₂ to HfO₂, which should shift nothing, yet its vacuum step lies 0.26 ± 0.05 V from that of the stack with no layer, for an unknown cause. So the zero of these shifts is unsure by about that much, and those from the blank were mostly more negative than the measured ones. This layer's mean shift is negative from the blank and positive from the stack with no layer, so the calculation doesn't show which way it moves a threshold.", "threshold_shift_of_all_cells_V": {"mean": -0.251, "standard_error": 0.067, "cells": 125, "mean_from_the_stack_with_no_layer": 0.015}, "r2SCAN": {"vacuum_step_hafnia_less_silica_eV": -1.744, "slab_gap_eV": 2.548, "highest_filled_state_shares": {"Si": 0.0, "O": 0.96, "Hf": 0.04, "Nb": 0.0, "W": 0.0}, "lowest_empty_state_shares": {"Si": 0.0, "O": 0.4, "Hf": 0.03, "Nb": 0.07, "W": 0.5}, "threshold_shift_V": -0.04, "largest_force_left_eV_per_angstrom": 0.195, "dopants": {"Nb": {"effective_coordination_number": 4.46, "oxygen_bond_angstrom": 1.902, "share_of_its_oxygens_on_Si": 0.18, "share_of_its_oxygens_on_Hf": 0.47}, "W": {"effective_coordination_number": 4.76, "oxygen_bond_angstrom": 1.857, "share_of_its_oxygens_on_Si": 0.15, "share_of_its_oxygens_on_Hf": 0.6}}, "Si_O_Si_bridges": 45, "oxygens_on_one_Si": 6, "O_O_bonds": 0}, "structure_from_the_learned_potentials": {"cell_angstrom": [10.5, 10.5, 30.0], "elements": "Si Si Si O O Si O Si O O O O O Si O Si O Si O O O Si O O Si O O O O O Si Si Si O Si Si O Si O O O O Si O Si O O O O O Si Si O O O Si Si O O O Si O O Si O O O O O O O O O O Hf O Hf Hf Hf O O Hf O O O O O O Hf Hf O Hf Hf O O Hf Hf O O Hf Hf Hf O O O Hf O Hf O Hf Hf O O O O O Hf O O Hf O O O O O O O O O O Hf O O O O O Hf O O Hf O O O Hf O O O O O O O O O Nb W O W O O Nb O O W O Nb O O O W O O Nb O O", "tags": "011111111000010101011101111100100011001111100111110000000001000010010111211122221121122112212122121221212111221211121122111121211211222121222221111111111111111111111111111111", "positions_angstrom": [[6.223, 4.49, 6.401], [6.004, 4.252, 9.453], [8.442, 2.66, 10.383], [3.55, 2.892, 12.152], [7.299, 0.258, 16.435], [1.237, 5.718, 10.41], [0.986, 5.057, 8.968], [9.316, 7.157, 11.232], [8.311, 7.005, 9.96], [4.187, 0.811, 5.751], [7.568, 8.087, 5.852], [6.368, 3.982, 7.929], [7.666, 4.291, 5.653], [5.031, 7.062, 12.197], [9.73, 7.758, 7.334], [4.35, 1.546, 11.771], [4.166, 2.169, 7.945], [7.177, 1.003, 12.211], [9.373, 4.705, 7.588], [8.471, 1.93, 11.846], [3.837, 0.313, 12.671], [3.002, 9.494, 12.273], [4.89, 8.663, 6.206], [6.824, 2.681, 15.647], [6.498, 1.14, 15.308], [5.909, 5.819, 9.554], [7.082, 0.63, 13.83], [7.117, 10.447, 10.892], [3.679, 10.112, 8.044], [10.27, 10.38, 7.061], [7.479, 0.145, 9.246], [9.988, 9.17, 8.075], [6.169, 7.696, 6.661], [6.127, 0.39, 8.226], [6.725, 7.163, 9.718], [3.725, 4.274, 11.311], [9.416, 6.224, 5.304], [9.2, 7.764, 5.799], [9.815, 3.394, 10.002], [2.204, 4.728, 11.192], [3.889, 8.178, 12.147], [10.283, 8.471, 10.98], [1.233, 8.613, 10.219], [8.571, 9.499, 8.752], [10.389, 3.931, 8.6], [6.09, 7.684, 11.131], [8.25, 1.564, 9.205], [7.204, 3.689, 10.371], [1.949, 7.161, 10.233], [6.369, 9.877, 20.13], [9.216, 4.729, 5.958], [3.746, 9.859, 6.424], [6.428, 7.874, 8.285], [5.076, 3.48, 5.796], [2.205, 9.547, 5.884], [0.645, 10.102, 5.728], [0.906, 2.618, 6.058], [0.977, 9.071, 8.695], [0.717, 1.18, 5.256], [4.552, 3.784, 9.998], [3.995, 2.358, 6.325], [5.842, 6.102, 6.363], [2.51, 2.918, 5.933], [4.596, 0.791, 8.707], [4.312, 0.976, 10.257], [0.59, 2.769, 7.678], [10.373, 3.712, 5.382], [2.182, 9.715, 10.895], [10.183, 8.895, 5.033], [5.473, 6.872, 13.774], [5.87, 1.927, 12.091], [4.532, 5.534, 11.922], [9.865, 4.539, 23.145], [2.67, 1.48, 19.43], [6.437, 7.945, 21.086], [2.895, 5.23, 16.231], [1.116, 0.404, 23.438], [6.365, 8.312, 24.535], [2.861, 3.066, 24.537], [6.365, 9.786, 23.146], [5.072, 3.197, 20.668], [9.771, 3.013, 20.934], [6.364, 1.814, 22.952], [1.139, 10.333, 21.244], [1.913, 9.232, 13.401], [4.613, 1.769, 24.91], [1.115, 1.774, 24.91], [8.378, 8.502, 21.151], [9.752, 9.987, 20.39], [9.864, 3.068, 24.537], [2.866, 9.789, 23.152], [0.996, 8.041, 18.09], [6.362, 3.065, 24.537], [1.309, 6.04, 18.206], [1.115, 7.022, 24.911], [9.868, 8.317, 24.539], [8.328, 6.747, 14.499], [2.865, 1.816, 22.952], [1.256, 3.355, 17.838], [4.614, 0.402, 23.437], [4.612, 5.651, 23.43], [5.794, 6.555, 17.641], [6.368, 7.063, 22.948], [4.85, 5.771, 21.324], [8.11, 1.77, 24.908], [3.071, 9.97, 20.224], [4.204, 10.229, 18.441], [3.021, 2.693, 20.954], [8.116, 7.02, 24.904], [1.114, 5.656, 23.434], [6.357, 1.552, 20.792], [1.111, 4.216, 24.964], [2.762, 4.474, 19.882], [8.022, 4.758, 14.632], [6.537, 4.587, 18.149], [4.613, 4.211, 24.958], [9.758, 6.564, 20.853], [1.214, 6.172, 21.343], [9.871, 1.819, 22.954], [2.865, 8.315, 24.537], [0.865, 10.104, 18.593], [7.624, 3.172, 20.701], [4.377, 8.406, 20.958], [8.256, 0.686, 21.316], [8.113, 4.212, 24.96], [7.848, 5.841, 21.387], [9.867, 9.789, 23.15], [2.646, 6.737, 14.137], [6.516, 6.783, 19.495], [6.364, 4.536, 23.145], [6.408, 4.731, 20.243], [9.776, 4.749, 20.06], [4.616, 7.018, 24.904], [2.863, 7.066, 22.95], [9.875, 7.068, 22.951], [2.422, 8.174, 19.517], [8.113, 5.651, 23.433], [4.424, 0.728, 21.31], [2.861, 4.539, 23.149], [8.114, 0.401, 23.437], [4.617, 9.459, 24.962], [8.113, 9.461, 24.963], [1.117, 9.465, 24.967], [3.125, 6.586, 20.575], [8.454, 10.058, 18.587], [5.386, 5.102, 15.807], [1.9, 8.348, 16.306], [2.272, 1.116, 16.766], [10.355, 5.907, 11.233], [6.233, 8.593, 17.662], [4.947, 0.971, 15.798], [3.881, 3.225, 17.69], [10.063, 1.608, 19.534], [9.05, 9.626, 16.093], [4.138, 6.252, 15.123], [9.726, 8.256, 17.066], [6.676, 10.168, 18.35], [8.951, 3.799, 17.057], [9.926, 0.978, 16.664], [0.655, 1.397, 17.91], [6.118, 1.449, 18.635], [4.011, 6.061, 18.57], [2.526, 4.663, 17.99], [7.87, 8.61, 15.096], [3.948, 1.355, 17.439], [10.227, 8.06, 19.67], [1.158, 3.068, 21.42], [7.52, 6.283, 16.487], [7.493, 4.291, 16.346], [4.425, 7.532, 16.251], [8.469, 7.189, 12.577], [1.167, 8.073, 14.67], [10.301, 6.794, 14.659], [10.358, 9.565, 14.791]]}, "structure_after_r2SCAN": {"cell_angstrom": [10.5, 10.5, 30.0], "elements": "Si Si Si O O Si O Si O O O O O Si O Si O Si O O O Si O O Si O O O O O Si Si Si O Si Si O Si O O O O Si O Si O O O O O Si Si O O O Si Si O O O Si O O Si O O O O O O O O O O Hf O Hf Hf Hf O O Hf O O O O O O Hf Hf O Hf Hf O O Hf Hf O O Hf Hf Hf O O O Hf O Hf O Hf Hf O O O O O Hf O O Hf O O O O O O O O O O Hf O O O O O Hf O O Hf O O O Hf O O O O O O O O O Nb W O W O O Nb O O W O Nb O O O W O O Nb O O", "tags": "011111111000010101011101111100100011001111100111110000000001000010010111211122221121122112212122121221212111221211121122111121211211222121222221111111111111111111111111111111", "positions_angstrom": [[6.223, 4.49, 6.401], [6.026, 4.236, 9.449], [8.432, 2.609, 10.358], [3.85, 3.017, 12.2], [7.998, 0.115, 16.448], [1.331, 5.678, 10.396], [1.05, 4.984, 8.978], [9.474, 7.189, 11.208], [8.505, 7.074, 9.906], [4.187, 0.811, 5.751], [7.568, 8.087, 5.852], [6.368, 3.982, 7.929], [7.666, 4.291, 5.653], [5.304, 7.125, 12.199], [9.73, 7.758, 7.334], [4.424, 1.549, 11.838], [4.166, 2.169, 7.945], [7.34, 0.873, 12.229], [9.373, 4.705, 7.588], [8.549, 1.881, 11.808], [3.612, 0.42, 12.666], [3.142, 9.449, 12.195], [4.89, 8.663, 6.206], [7.447, 2.501, 15.619], [7.13, 0.942, 15.329], [6.21, 5.783, 9.618], [7.537, 0.43, 13.815], [7.197, 10.416, 10.86], [3.679, 10.112, 8.044], [10.27, 10.38, 7.061], [7.49, 0.148, 9.218], [9.988, 9.17, 8.075], [6.169, 7.696, 6.661], [6.127, 0.39, 8.226], [6.911, 7.185, 9.678], [3.83, 4.378, 11.32], [9.416, 6.224, 5.304], [9.2, 7.764, 5.799], [9.738, 3.456, 9.987], [2.276, 4.726, 11.256], [4.347, 8.409, 12.321], [10.453, 8.487, 10.998], [1.364, 8.572, 10.169], [8.571, 9.499, 8.752], [10.389, 3.931, 8.6], [6.313, 7.723, 11.085], [8.297, 1.545, 9.148], [7.072, 3.474, 10.412], [2.054, 7.106, 10.147], [7.169, 9.649, 20.123], [9.216, 4.729, 5.958], [3.746, 9.859, 6.424], [6.428, 7.874, 8.285], [5.076, 3.48, 5.796], [2.205, 9.547, 5.884], [0.645, 10.102, 5.728], [0.906, 2.618, 6.058], [0.977, 9.071, 8.695], [0.717, 1.18, 5.256], [4.506, 3.948, 9.912], [3.995, 2.358, 6.325], [5.842, 6.102, 6.363], [2.51, 2.918, 5.933], [4.596, 0.791, 8.707], [4.439, 1.06, 10.283], [0.59, 2.769, 7.678], [10.373, 3.712, 5.382], [2.455, 9.604, 10.742], [10.183, 8.895, 5.033], [5.909, 6.772, 13.696], [5.94, 1.642, 12.352], [4.616, 5.687, 11.857], [10.679, 4.316, 23.143], [3.467, 1.267, 19.456], [7.256, 7.704, 21.081], [3.544, 5.041, 16.255], [1.93, 0.181, 23.436], [7.179, 8.089, 24.533], [3.675, 2.843, 24.535], [7.179, 9.563, 23.144], [5.87, 3.007, 20.694], [10.573, 2.814, 20.967], [7.178, 1.591, 22.95], [1.941, 10.115, 21.24], [1.986, 8.766, 13.067], [5.427, 1.546, 24.908], [1.929, 1.551, 24.908], [9.179, 8.281, 21.142], [10.553, 9.782, 20.356], [10.678, 2.845, 24.535], [3.68, 9.566, 23.149], [1.783, 7.893, 18.065], [7.176, 2.841, 24.535], [2.06, 5.868, 18.279], [1.929, 6.799, 24.909], [10.682, 8.094, 24.537], [8.828, 6.627, 14.448], [3.679, 1.593, 22.95], [1.976, 3.17, 17.874], [5.428, 0.179, 23.435], [5.426, 5.428, 23.428], [6.508, 6.386, 17.617], [7.182, 6.839, 22.946], [5.662, 5.584, 21.312], [8.924, 1.546, 24.906], [3.904, 9.747, 20.268], [5.014, 10.024, 18.494], [3.813, 2.503, 20.955], [8.93, 6.796, 24.902], [1.928, 5.432, 23.432], [7.169, 1.355, 20.801], [1.925, 3.993, 24.962], [3.537, 4.277, 19.905], [8.6, 4.617, 14.549], [7.266, 4.392, 18.088], [5.427, 3.987, 24.956], [10.562, 6.369, 20.84], [2.014, 5.992, 21.345], [10.685, 1.595, 22.952], [3.679, 8.092, 24.535], [1.558, 9.92, 18.567], [8.419, 2.981, 20.68], [5.184, 8.188, 20.972], [9.051, 0.474, 21.316], [8.927, 3.989, 24.958], [8.625, 5.648, 21.366], [10.681, 9.566, 23.148], [3.213, 6.586, 14.19], [7.281, 6.576, 19.454], [7.178, 4.313, 23.143], [7.192, 4.524, 20.209], [10.579, 4.54, 20.082], [5.43, 6.794, 24.902], [3.677, 6.843, 22.948], [10.689, 6.845, 22.949], [3.208, 7.993, 19.523], [8.927, 5.428, 23.431], [5.257, 0.512, 21.319], [3.675, 4.315, 23.146], [8.928, 0.178, 23.435], [5.431, 9.236, 24.96], [8.927, 9.238, 24.961], [1.931, 9.241, 24.965], [3.91, 6.398, 20.579], [9.203, 9.841, 18.537], [6.016, 4.972, 15.733], [2.581, 8.14, 16.249], [2.978, 0.906, 16.806], [10.462, 5.905, 11.213], [6.978, 8.409, 17.632], [5.612, 0.753, 15.887], [4.598, 3.029, 17.712], [10.832, 1.413, 19.566], [9.767, 9.442, 16.218], [4.737, 6.125, 15.135], [10.479, 7.982, 17.065], [7.398, 9.98, 18.35], [9.661, 3.635, 16.903], [10.587, 0.866, 16.712], [1.357, 1.244, 17.903], [6.869, 1.261, 18.671], [4.75, 5.85, 18.559], [3.248, 4.491, 18.016], [8.593, 8.494, 15.159], [4.64, 1.166, 17.509], [11.027, 7.867, 19.668], [1.961, 2.88, 21.459], [8.174, 6.117, 16.439], [8.163, 4.111, 16.272], [5.091, 7.38, 16.28], [8.653, 7.19, 12.568], [1.675, 7.858, 14.664], [10.795, 6.626, 14.536], [11.11, 9.505, 14.966]]}, "run_times": ["melt and quench of 2 cells with the learned potential PET-MAD, 64 runs (174 atoms): 2,181 to 5,642 s each on 4 vCPUs (AMD EPYC, Intel Xeon).", "r²SCAN relaxation, 128 runs (174 atoms): 111 to 949 s each on 16 vCPUs (AMD EPYC, Intel Xeon).", "HSE06 single point, 4 runs (174 atoms): 442 to 530 s each on 16 vCPUs (AMD EPYC)."]}